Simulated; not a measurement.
{"formula": "PdTeO3", "space_group": "C2/m", "property": "spin–orbit splittings at the band edges", "method": {"name": "r²SCAN with spin–orbit coupling", "program": "dft", "known_error": "In our tests on 11 semiconductors with no atom heavier than tellurium, r²SCAN's split-off energies were typically 5% under the measured ones (in Carrier and Wei, arXiv:cond-mat/0403409), while its gaps are usually too narrow, and its spin splittings have had only one test against measurement (Sakano et al., arXiv:1205.3005)."}, "notes": ["The bands, and so the gap, were made self-consistent with spin–orbit coupling, with no atom moved.", "The crystal has an inversion, which with time reversal keeps every level twofold, so no band's spins are split.", "Coordinates of k are in the reciprocal axes of the conventional cell.", "The remaining notes are on the crystal's structure and ground state.", "In our tests on compounds of Rh, Ir, Pd, Pt or Au with oxygen or a halogen, the gap in r²SCAN+rVV10 was typically 30 to 50% narrower than HSE06's, which may itself be too wide."], "structure": {"cell": {"a": 8.46, "b": 6.987, "c": 5.931, "beta": 130.11}, "sites": [["Pd", "4e", 0.25, 0.25, 0], ["Te", "4i", 0.2496, 0, 0.5001], ["O", "4i", 0.2911, 0, 0.2092], ["O", "8j", 0.0527, 0.2038, 0.3116]], "relaxed_in": "r²SCAN+rVV10", "starting_structure": "a calculated one from the Alexandria database"}, "values": {"r²SCAN_gap_without_the_coupling_eV": 1.3, "r²SCAN_gap_with_the_coupling_eV": 1.25, "valence_top_at": "zone-boundary point k = (1, 0, −0.5)", "conduction_bottom_at": "near k = (0.75, 0, −0.67)", "valence_spin_splitting_meV": 0, "valence_spin_splitting_coefficient_α_eV_Å": 0, "conduction_spin_splitting_meV": 0, "conduction_spin_splitting_coefficient_α_eV_Å": 0}, "ground_state": {"method": "r²SCAN+rVV10", "program": "dft", "energy_above_hull_meV_per_atom": 75, "magnetic_order": "none"}, "notes_on_the_results": {"notes": ["Without the coupling, neither edge is a threefold level that lies clear of the other bands, so no split-off energy is given."]}, "run_times": {"this_property": ["r²SCAN single point, 2 runs (10 atoms): 9 s (72 k-points) and 20 s (294 k-points) on 4 vCPUs (AMD EPYC).", "r²SCAN single point with band energies, 3 runs (10 atoms, 72 k-points): from 10 s (bands at 15 k-points) to 24 s (bands at 146 k-points) on 4 vCPUs (AMD EPYC), summing to 46 s.", "r²SCAN+SOC single point with band energies (10 atoms, 72 k-points, with a search for the band edges over many further k-points): 14 s on 16 vCPUs (AMD EPYC).", "Together these used 8.7 vCPU-minutes."]}}